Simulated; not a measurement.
{"step": "CHCHCHCHCHCH* → CHCHCHCHCHC* + H*", "face": "Pt(111)", "about": "Part of a network of reactions for the thermal atomic layer deposition of Pt on itself. The slab was cut from the crystal at rev-vdW-DF2's lattice (a = 3.954 Å), and is 6.8 Å thick, with its lowest 50% of atoms held. In rev-vdW-DF2's tests of this slab with Cl, CO and an adatom, a finer k-mesh than the energies' moved an energy of adsorption by up to 0.02 eV (1.5%), a wider cell (where the site was the same) by 0.03 eV (1.7%), and more held layers by 0.04 eV (2.7%), where the percentages are of those energies' mean size.", "method": "Plane-wave PAW DFT in our DFT code. rev-vdW-DF2 made the structures and vibrations, from starts that learned potentials proposed, and r²SCAN+rVV10, optB88-vdW and RPBE are single points on those structures. optB88-vdW is close kin to rev-vdW-DF2, so their agreement shows little, and RPBE has no dispersion, so it binds large fragments too weakly. A star marks what is adsorbed. Each fragment is alone in its cell on a clean face, where a film that grows is crowded and rough. Energies are electronic, with no zero-point energy unless they say so. The slab is Pt76, with its lowest 38 atoms held, in a cell of 1.29 nm² by 22.5 Å, with a dipole correction. Its k-mesh is 2×2 shifted for structures and 3×3 shifted for energies, which are extrapolated from a Gaussian smearing of 0.2 eV. Each energy had a search for lower electronic states. rev-vdW-DF2's also tested for a magnet, and the other methods have spin only where it found one. Wavenumbers are with the slab held still, so by the reduced mass the stretch of a bond to one of its atoms is too low, by up to about half where that atom is much the lighter. Reactants and products are each at their lowest found, and apart, from runs that aren't among those timed here. Atoms count as bonded within 1.22 times the sum of their covalent radii plus 0.1 Å, and hollows of different stacking aren't told apart.", "search": "The learned potential PET-MAD began 18 scans and 40 guesses with the bonds half made, and refined the lowest, which it also tried at 24 other places. Another learned potential climbed from 32 copies of the lowest tops. DFT tried 4 of the lowest paths, and a lower one may exist. Moves between sites and conformers are taken to be faster than the step. One calculator jumped between all these structures, which is the likely cause of any warning on its trajectory's energy.", "known_errors": ["Against 15 barriers of small molecules on Ru, Rh, Ir and NiAl, derived from measurements (three are those of functionals that match molecular beams, one of them RPBE), the mean absolute error was 0.41 eV (46% of the mean size) in rev-vdW-DF2, 0.50 (55%) in r²SCAN+rVV10, 0.35 (39%) in optB88-vdW and 0.16 (18%) in RPBE. On average rev-vdW-DF2 put the 7 from the gas 0.56 eV (77%) too low, the 5 splittings on the surface 0.29 eV (31%) too low and the 3 recombinations 0.28 eV (22%) too high. In rev-vdW-DF2, 29 differences between them of over 0.2 eV (0.87 on average) were 58% off, and 86% had the right sign. So rev-vdW-DF2 missed our pass mark (0.2 eV and 25%, with differences under 50% off and 85% right in sign). RPBE met it. Trends between faces are barely tested. No measured case had a halogen, a precursor or a large ligand, or was on Mo or a silicide.", "A random 162 steps were searched again on PET-MAD alone, about three times as hard and from another seed. In rev-vdW-DF2 its top was over 0.1 eV lower (about 14% of a typical barrier) in 24, and that much higher in 11. Only 10 of the lower ones were converged saddles that lead to the products, and those were at most 0.5 eV lower.", "As a test of the program alone, VASP made r²SCAN+rVV10 single points on the same structures for 1099 steps of smaller fragments without spin. Its barriers differed from our DFT code's by a mean 0.004 eV (0.6% of their mean size), and by at most 0.03."], "outcome": "The top is a saddle that was converged on DFT's forces, with a negative curvature along its mode. DFT relaxations from its two sides gave the structures before and after it. Those could stop at 0.05 eV/Å, so either may be a shelf and no true minimum.", "top_above_the_reactants_eV": {"r²SCAN+rVV10": 0.65, "optB88-vdW": 0.82, "RPBE": 0.83}, "reaction_energy_eV": {"rev-vdW-DF2": -0.07, "r²SCAN+rVV10": -0.19, "optB88-vdW": 0.03, "RPBE": -0.01, "range": "0.22 eV, of values near zero (0.22 eV without RPBE)", "signs": "too near zero to tell"}, "rates": {"about": "By transition-state theory, at kT/h over the highest in free energy of the top and the two sides, with no tunnelling, diffusion or count of equivalent paths. Where two fragments meet, a constant is per site, and is to be multiplied by both coverages. The adsorbate's atoms vibrate harmonically on a rigid slab, with imaginary modes and those under 50 cm⁻¹ raised to that, which understates the entropy of what is loosely bound.", "°C": [200, 300, 400], "forward": {"rev-vdW-DF2_zero_point_change_to_the_top_eV": -0.16, "rev-vdW-DF2_prefactor_over_the_top_at_300_°C_per_s": "7.3e+12", "log10_rate_constant_per_s": {"rev-vdW-DF2": [7.0, 8.1, 8.8], "r²SCAN+rVV10": [7.6, 8.5, 9.2], "optB88-vdW": [5.8, 7.1, 8.0], "RPBE": [5.7, 7.0, 7.9], "range": [1.9, 1.5, 1.3], "range_without_RPBE": [1.8, 1.4, 1.2]}}, "backward": {"rev-vdW-DF2_zero_point_change_to_the_top_eV": 0.03, "rev-vdW-DF2_prefactor_over_the_top_at_300_°C_per_s": "8.7e+12", "log10_rate_constant_per_s": {"rev-vdW-DF2": [4.3, 5.8, 6.9], "r²SCAN+rVV10": [3.6, 5.3, 6.4], "optB88-vdW": [4.1, 5.7, 6.8], "RPBE": [3.7, 5.3, 6.5], "range": [0.7, 0.5, 0.5], "range_without_RPBE": [0.7, 0.5, 0.5]}}}, "in_rev-vdW-DF2": {"apart": {"CHCHCHCHCHCH*": "C to 2 Pt (×2); C to 1 Pt (×4)", "CHCHCHCHCHC*": "C to 3 Pt; C to 1 Pt (×4); C to 2 Pt", "H*": "H to 3 Pt"}, "along_the_path": {"before": {"eV_against_the_top_on_the_structures_mesh": -0.21, "parting_C1–H2_Å": 1.12, "bonded": "C to 3 Pt; C to 1 Pt (×4); C to 2 Pt"}, "top": {"eV_against_the_top_on_the_structures_mesh": 0.0, "parting_C1–H2_Å": 1.47, "bonded": "C to 3 Pt; H to 1 Pt; C to 1 Pt (×4); C to 2 Pt"}, "after": {"eV_against_the_top_on_the_structures_mesh": -0.48, "parting_C1–H2_Å": 2.49, "bonded": "C to 3 Pt; H to 1 Pt; C to 1 Pt (×4); C to 2 Pt"}}, "at_the_top": {"bonds_to_the_slab_Å": {"C1–Pt(s)": [2.01, 2.06, 2.11], "H2–Pt(s)": [1.66], "C3–Pt(s)": [2.15], "C5–Pt(s)": [2.26], "C7–Pt(s)": [2.21], "C9–Pt(s)": [2.12], "C11–Pt(s)": [2.04, 2.07]}, "own_bonds_Å": {"C1–C3": 1.44, "C3–C5": 1.48, "C5–C7": 1.43, "C7–C9": 1.5, "C9–C11": 1.48}, "bader_charge_e": -0.12, "bader_charges_e": {"C1": -0.25, "C3": -0.03, "C5": -0.04, "C7": -0.04, "C9": -0.03, "C11": -0.14}, "work_function_eV": {"clean": 5.95, "with_it": 4.82}, "d_band_centre_of_the_bonded_atoms_when_clean_eV": -2.18, "largest_move_of_a_slab_atom_Å": 0.27, "wavenumbers_cm-1": "732i 205 243 304 340 383 415 479 491 522 533 557 596 604 726 763 804 829 882 925 939 992 1036 1109 1120 1155 1228 1312 1326 1390 1879 2931 2969 3035 3045 3081", "structure_Å": "C1 0.00 0.00 1.11; H2 -0.75 1.10 1.73; C3 -0.13 -1.13 1.99; H4 -0.98 -1.21 2.69; C5 1.04 -2.00 2.24; H6 0.84 -2.93 2.79; C7 2.37 -1.50 2.19; H8 3.16 -2.08 2.66; C9 2.61 -0.03 1.98; H10 2.11 0.61 2.73; C11 3.98 0.36 1.60; H12 4.75 0.53 2.38; Pt(s) -1.06 1.47 0.14; Pt(s) 1.70 0.31 0.10; Pt(s) -0.73 -1.62 -0.02; Pt(s) 1.99 -2.50 0.26; Pt(s) 4.39 -0.89 0.05; Pt(s) 3.96 1.87 0.19"}}, "run_times": ["a search for a fragment's poses with the learned potential PET-MAD (88 atoms): 571 s on 16 vCPUs (AMD EPYC).", "a search for a step's saddles with the learned potential PET-MAD (88 atoms): 1,109 s on 16 vCPUs (Intel Xeon).", "rev-vdW-DF2 search for a saddle and its ends in our DFT code, with the learned potential PET-MAD choosing the steps, 2 runs (88 atoms): 581 to 1,034 s each on 16 vCPUs (AMD EPYC).", "rev-vdW-DF2 relaxation of a slab in our DFT code (76 atoms): 85 s on 16 vCPUs (Intel Xeon).", "rev-vdW-DF2 single point on a slab in our DFT code, with a search for lower electronic states, 3 runs (76 to 88 atoms): 46 to 741 s each on 16 vCPUs (AMD EPYC, Intel Xeon).", "r²SCAN+rVV10 single point on a slab in our DFT code, with a search for lower electronic states, 2 runs (76 to 88 atoms): 208 to 344 s each on 16 vCPUs (AMD EPYC, Intel Xeon).", "optB88-vdW single point on a slab in our DFT code, with a search for lower electronic states, 2 runs (76 to 88 atoms): 71 to 121 s each on 16 vCPUs (AMD EPYC, Intel Xeon).", "RPBE single point on a slab in our DFT code, with a search for lower electronic states, 2 runs (76 to 88 atoms): 78 to 117 s each on 16 vCPUs (AMD EPYC, Intel Xeon).", "searches for saddles and their ends with a learned potential, and not DFT (88 atoms): 16 s on one shared H100.", "rev-vdW-DF2 force constants of an adsorbate by finite differences in our DFT code, 2 runs (88 atoms): 1,003 to 1,495 s each on 16 vCPUs (AMD EPYC, Intel Xeon)."]}